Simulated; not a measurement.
{"fragment": "SiH2Cl2", "formula": "SiH2Cl2", "face": "Cu(111)", "about": "Part of a network of reactions for the thermal atomic layer deposition of Cu on itself. The slab was cut from the crystal at rev-vdW-DF2's lattice (a = 3.608 Å), and is 6.2 Å thick, with its lowest 50% of atoms held. In rev-vdW-DF2's tests of this slab with Cl, CO and an adatom, a finer k-mesh than the energies' moved an energy of adsorption by up to 0.02 eV (1.4%), a wider cell (where the site was the same) by 0.03 eV (2.2%), and more held layers by 0.04 eV (3.0%), where the percentages are of those energies' mean size.", "method": "Plane-wave PAW DFT. rev-vdW-DF2 made the structures and vibrations, from starts that learned potentials proposed, and r²SCAN+rVV10, optB88-vdW and RPBE are single points on those structures. optB88-vdW is close kin to rev-vdW-DF2, so their agreement shows little, and RPBE has no dispersion, so it binds large fragments too weakly. A star marks what is adsorbed. Each fragment is alone in its cell on a clean face, where a film that grows is crowded and rough. Energies are electronic, with no zero-point energy unless they say so. The slab is Cu64, with its lowest 32 atoms held, in a cell of 0.90 nm² by 25 Å, with a dipole correction. Its k-mesh is 2×2 shifted for structures and 4×4 shifted for energies, which are extrapolated from a Gaussian smearing of 0.2 eV. Each energy had a search for lower electronic states. rev-vdW-DF2's also tested for a magnet, and the other methods have spin only where it found one. Free molecules and solids were relaxed in rev-vdW-DF2 too, in cells and meshes of their own, and each method has one cutoff for them and the slab. Atoms count as bonded within 1.22 times the sum of their covalent radii plus 0.1 Å, and hollows of different stacking aren't told apart. Wavenumbers are with the slab held still, so by the reduced mass the stretch of a bond to one of its atoms is too low, by up to about half where that atom is much the lighter.", "search": "The learned potential PET-MAD relaxed 112 starts, which were made by bringing the free molecule down onto the face, and as that could put its centre on the slab, 48 more that were docked. It then tried 64 changes to the lowest. Another learned potential relaxed 144 more starts. DFT relaxed 4 of the proposed structures.", "known_errors": ["Against 9 binding energies of H, O and small molecules on Ru, Rh and Ir, derived from measurements, the mean absolute error was 0.33 eV (29% of the mean size) in rev-vdW-DF2, 0.49 (43%) in r²SCAN+rVV10, 0.33 (29%) in optB88-vdW and 0.29 (25%) in RPBE. In rev-vdW-DF2, all of them were too strong. RPBE's error is mostly that of NH₃ and two alkanes, which it binds too weakly or not at all. In rev-vdW-DF2, 7 differences between them of over 0.2 eV (0.61 on average) were 25% off, and 100% had the right sign. So rev-vdW-DF2 missed our pass mark (0.2 eV and 25%, with differences under 50% off and 85% right in sign). Trends between faces are barely tested. No measured case had a halogen, a precursor or a large ligand, or was on Mo or a compound.", "A random 75 early fragments were searched again, about three times as hard and from another seed. In rev-vdW-DF2 that found a state over 0.1 eV lower (3% of a mean formation energy) in 6 of them, by at most 0.8 eV. The larger ones among them had had about 50 to 65 starts on PET-MAD, where later ones have 112."], "first_starts_that_became_something_else_on_PET-MAD": {"SiHCl2* + H*": 1}, "adsorption_energy_eV": {"reaction": "SiH2Cl2(g) → SiH2Cl2*", "rev-vdW-DF2": -0.45, "r²SCAN+rVV10": -0.86, "optB88-vdW": -0.36, "RPBE": 0.46, "range": "1.32 eV, 248% of their mean size (0.50 eV without RPBE)", "signs": "differ, but only by RPBE's"}, "formation_energy_eV": {"reaction": "2 HCl(g) + SiH4(g) → SiH2Cl2* + 2 H2(g)", "rev-vdW-DF2": -2.04, "r²SCAN+rVV10": -2.52, "optB88-vdW": -2.0, "RPBE": -0.97, "range": "1.55 eV, 82% of their mean size (0.52 eV without RPBE)", "signs": "agree"}, "desorption": {"about": "Whole, by detailed balance with an ideal gas, assuming that every collision sticks with no barrier, on 15 sites a nm². It may react sooner. The adsorbate's atoms vibrate harmonically on a rigid slab, with imaginary modes and those under 50 cm⁻¹ raised to that, which understates the entropy of what is loosely bound.", "°C": [200, 300, 400], "rev-vdW-DF2_zero_point_change_on_adsorbing_eV": -0.05, "free_energy_of_adsorption_at_10_Pa_eV": {"rev-vdW-DF2": [0.73, 0.98, 1.23], "r²SCAN+rVV10": [0.32, 0.57, 0.81], "optB88-vdW": [0.82, 1.07, 1.31]}, "log10_rate_constant_per_s": {"rev-vdW-DF2": [11.7, 12.5, 13.0], "r²SCAN+rVV10": [7.3, 8.9, 9.9], "optB88-vdW": [12.7, 13.3, 13.7], "range": [5.4, 4.4, 3.8]}, "unbound_at_this_structure_or_too_weakly_bound_for_a_rate_in": ["RPBE"]}, "in_rev-vdW-DF2": {"bonded": "Si to 2 Cu; H to 1 Cu (×2)", "bonds_to_the_slab_Å": {"Si2–Cu(s)": [2.36, 2.37], "H3–Cu(s)": [1.65], "H4–Cu(s)": [1.65]}, "own_bonds_Å": {"Cl1–Si2": 2.08, "Si2–H3": 1.65, "Si2–H4": 1.65, "Si2–Cl5": 2.08}, "bader_charge_e": -0.18, "bader_charges_e": {"Cl1": -0.73, "Si2": 2.24, "H3": -0.48, "H4": -0.48, "Cl5": -0.73}, "work_function_eV": {"clean": 5.02, "with_it": 5.16}, "d_band_centre_of_the_bonded_atoms_when_clean_eV": -2.44, "largest_move_of_a_slab_atom_Å": 0.08, "wavenumbers_cm-1": "20 53 55 85 96 190 249 467 511 561 583 1109 1170 1330 1411", "poses_and_their_eV_above_it_on_the_structures_mesh": [["Si to 2 Cu; H to 1 Cu (×2)", 0.0], ["no bond to the slab", 0.13]], "structure_Å": "Cl1 0.00 0.00 3.23; Si2 0.02 -1.69 2.03; H3 1.63 -1.66 1.67; H4 -1.59 -1.71 1.68; Cl5 0.05 -3.40 3.22; Cu(s) -1.30 -1.68 0.06; Cu(s) 1.32 -1.68 0.05"}, "run_times": ["a search for a fragment's poses with the learned potential PET-MAD (69 atoms): 461 s on 16 vCPUs (AMD EPYC).", "relaxations with a learned potential, and not DFT (69 atoms): 22 s on one shared H100.", "rev-vdW-DF2 relaxation of a slab, 5 runs (64 to 69 atoms): 33 to 474 s each on 16 vCPUs (AMD EPYC, Intel Xeon).", "rev-vdW-DF2 single point on a slab, with a search for lower electronic states, 3 runs (64 to 69 atoms): 22 to 441 s each on 16 vCPUs (AMD EPYC).", "r²SCAN+rVV10 single point on a slab, with a search for lower electronic states, 2 runs (64 to 69 atoms): 210 to 299 s each on 16 vCPUs (AMD EPYC).", "optB88-vdW single point on a slab, with a search for lower electronic states, 2 runs (64 to 69 atoms): 70 to 73 s each on 16 vCPUs (AMD EPYC, Intel Xeon).", "RPBE single point on a slab, with a search for lower electronic states, 2 runs (64 to 69 atoms): 50 to 52 s each on 16 vCPUs (AMD EPYC).", "rev-vdW-DF2 force constants of an adsorbate by finite differences in the DFT code (69 atoms): 353 s on 16 vCPUs (AMD EPYC)."]}